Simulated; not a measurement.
{"material": "K(110) on NiSi(210) (MnP structure)", "family": "metal films on silicides and a germanide", "design": {"metal": "K(110)", "substrate": "NiSi(210)"}, "interface": "K(110) on NiSi(210) (MnP structure)", "metal_structure": "bcc", "model": "A clean film on a clean face, at 0 K. It is strained to a common cell with at least six of its atoms to a layer, and never to a smaller one or a multiple of that, even where the two lattices match, so it usually meets the face at many different sites. The work of adhesion is the work to part them, or twice the metal's surface energy if that is less. The contact angle follows from it by the Young–Dupré equation.", "method": "r²SCAN+rVV10 with PAW at 450 eV, in the DFT code. The learned potential PET-MAD searched for the face's reconstruction and the film's placing, and DFT relaxed the lowest that it found, with the ceramic's lower half held and the film's outer layers rigid. There is no dipole correction. Each material's crystal and surface energy, and an insulator's band edges, were calculated once beforehand, and aren't among this design's timed runs.", "check_against_measurements": {"summary": "No measurement of wetting was found for these crystals, so the values are unchecked. On insulating oxides and halides, the same method's changes were 0.73 J/m² off, against 0.84 for predicting none.", "properties": {}}, "warnings": ["To fit the cell, the film is strained by over 7% in one direction, far more than a thick film would hold. The work to part is that strained film's, while the metal's surface energy, which sets the contact angle and caps the work of adhesion, is the unstrained one."], "caution": "Some of these results are doubtful; see the notes after them.", "work_of_adhesion_J_per_m2": 0.26, "work_to_part_J_per_m2": 1.53, "work_to_part_before_sides_relax_J_per_m2": 1.63, "work_to_part_by_PET_MAD_J_per_m2": 1.26, "given_back_as_sides_relax_J_per_m2": {"film": 0.09, "ceramic": 0.01}, "contact_angle_degrees": 0, "metal_surface_energy_J_per_m2": 0.13, "ceramic_surface_energy_mean_of_both_faces_J_per_m2": 2.23, "first_layer_above_highest_ceramic_atom_angstrom": 1.81, "first_layer_to_nearest_ceramic_atom": {"K–Si": {"least_angstrom": 3.29, "mean_angstrom": 3.39, "film_atoms": 7, "film_atoms_near_the_least": 7, "near_means_within_angstrom": 0.35}, "K–Ni": {"least_angstrom": 3.13, "mean_angstrom": 3.2, "film_atoms": 7, "film_atoms_near_the_least": 7, "near_means_within_angstrom": 0.35}}, "in_the_top_angstrom_of_a_cell_of_the_bare_face": "2 Si and 2 Ni", "area_angstrom2": 139.9, "film_principal_strains": [0.0732, -0.0631], "angle_as_laid_between_film_shortest_in_plane_bond_and_face_shortest_repeat_degrees": 48.6, "k_mesh": [5, 1, 1], "crystals": ["NiSi is indexed in Pnma, with a = 5.106 Å, b = 3.337 Å, c = 5.549 Å, as DFT relaxed it. It started from the Crystallography Open Database's entry 2300558, which PET-MAD relaxed first."], "structure_relaxed_by_PET_MAD": {"cell_angstrom": [[0.0, 5.549, 0.0], [-25.209, 0.0, 0.0], [0.0, 0.0, 33.917]], "elements": ["Si", "Si", "Si", "Si", "Si", "Si", "Ni", "Ni", "Ni", "Ni", "Ni", "Ni", "Ni", "Ni", "Ni", "Ni", "Ni", "Ni", "Si", "Si", "Si", "Si", "Si", "Si", "Si", "Si", "Si", "Si", "Si", "Si", "Ni", "Ni", "Ni", "Ni", "Ni", "Ni", "Ni", "Ni", "Ni", "Ni", "Ni", "Ni", "Si", "Si", "Si", "Si", "Si", "Si", "Si", "Si", "Si", "Si", "Si", "Si", "Ni", "Ni", "Ni", "Ni", "Ni", "Ni", "Ni", "Ni", "Ni", "Ni", "Ni", "Ni", "Si", "Si", "Si", "Si", "Si", "Si", "Si", "Si", "Si", "Si", "Si", "Si", "Ni", "Ni", "Ni", "Ni", "Ni", "Ni", "Ni", "Ni", "Ni", "Ni", "Ni", "Ni", "Si", "Si", "Si", "Si", "Si", "Si", "Si", "Si", "Si", "Si", "Si", "Si", "Ni", "Ni", "Ni", "Ni", "Ni", "Ni", "Ni", "Ni", "Ni", "Ni", "Ni", "Ni", "Si", "Si", "Si", "Si", "Si", "Si", "K", "K", "K", "K", "K", "K", "K", "K", "K", "K", "K", "K", "K", "K", "K", "K", "K", "K", "K", "K", "K", "K", "K", "K", "K", "K", "K", "K"], "positions_angstrom": [[-2.655, 2.029, 5.5], [-11.058, 2.029, 5.5], [-19.461, 2.029, 5.5], [-6.857, 0.744, 5.5], [-15.26, 0.744, 5.5], [-23.663, 0.744, 5.5], [-4.656, 1.026, 5.808], [-13.059, 1.026, 5.808], [-21.462, 1.026, 5.808], [-0.455, 1.747, 5.809], [-8.858, 1.747, 5.809], [-17.261, 1.747, 5.809], [-5.926, 4.63, 6.818], [-14.329, 4.63, 6.818], [-22.732, 4.63, 6.818], [-1.725, 3.692, 6.818], [-10.128, 3.692, 6.818], [-18.531, 3.692, 6.818], [-7.805, 3.372, 6.86], [-16.208, 3.372, 6.86], [-24.611, 3.372, 6.86], [-3.604, 4.95, 6.86], [-12.006, 4.95, 6.86], [-20.41, 4.95, 6.86], [-5.48, 2.402, 7.312], [-13.883, 2.402, 7.312], [-22.286, 2.402, 7.312], [-1.278, 0.37, 7.312], [-9.682, 0.37, 7.312], [-18.084, 0.37, 7.312], [-7.364, 1.062, 7.772], [-15.767, 1.062, 7.772], [-24.17, 1.062, 7.772], [-3.162, 1.711, 7.771], [-11.566, 1.711, 7.771], [-19.968, 1.711, 7.771], [-0.192, 4.503, 8.78], [-8.595, 4.503, 8.78], [-16.998, 4.503, 8.78], [-4.393, 3.82, 8.78], [-12.796, 3.82, 8.78], [-21.199, 3.82, 8.78], [-2.095, 3.237, 9.03], [-10.498, 3.237, 9.03], [-18.901, 3.237, 9.03], [-6.296, 5.085, 9.03], [-14.699, 5.085, 9.03], [-23.102, 5.085, 9.03], [-8.058, 2.309, 9.457], [-16.462, 2.309, 9.457], [-24.864, 2.309, 9.457], [-3.857, 0.465, 9.457], [-12.26, 0.465, 9.457], [-20.663, 0.465, 9.457], [-1.559, 1.045, 9.715], [-9.962, 1.045, 9.715], [-18.365, 1.045, 9.715], [-5.76, 1.729, 9.715], [-14.164, 1.729, 9.715], [-22.566, 1.729, 9.715], [-2.84, 4.502, 10.839], [-11.242, 4.501, 10.836], [-19.644, 4.506, 10.84], [-7.042, 3.819, 10.838], [-15.446, 3.818, 10.841], [-23.849, 3.823, 10.839], [-4.717, 3.193, 11.06], [-13.119, 3.19, 11.057], [-21.522, 3.197, 11.056], [-0.515, 5.132, 11.062], [-8.918, 5.129, 11.058], [-17.318, 5.133, 11.061], [-2.257, 2.316, 11.481], [-10.659, 2.315, 11.474], [-19.06, 2.321, 11.474], [-6.456, 0.457, 11.478], [-14.86, 0.456, 11.477], [-23.264, 0.463, 11.482], [-4.164, 1.033, 11.747], [-12.563, 1.028, 11.742], [-20.969, 1.041, 11.746], [0.037, 1.743, 11.749], [-8.366, 1.738, 11.744], [-16.774, 1.735, 11.755], [-5.396, 4.467, 12.76], [-13.795, 4.461, 12.758], [-22.188, 4.48, 12.756], [-1.194, 3.855, 12.759], [-9.592, 3.849, 12.754], [-17.985, 3.855, 12.758], [-7.312, 3.167, 13.218], [-15.71, 3.158, 13.224], [-24.121, 3.177, 13.222], [-3.112, 5.152, 13.224], [-11.509, 5.146, 13.216], [-19.905, 5.157, 13.213], [-4.958, 2.189, 13.614], [-13.349, 2.183, 13.601], [-21.766, 2.223, 13.597], [-0.756, 0.586, 13.613], [-9.153, 0.573, 13.607], [-17.558, 0.584, 13.65], [-6.826, 0.935, 13.706], [-15.223, 0.926, 13.704], [-23.623, 0.938, 13.714], [-2.627, 1.841, 13.71], [-11.02, 1.83, 13.698], [-19.43, 1.843, 13.695], [-8.141, 4.552, 14.778], [-16.531, 4.545, 14.795], [-24.969, 4.557, 14.783], [-3.953, 3.768, 14.782], [-12.332, 3.751, 14.775], [-20.745, 3.784, 14.786], [-1.754, 3.53, 15.029], [-10.125, 3.496, 15.019], [-18.536, 3.519, 15.012], [-5.94, 4.81, 15.032], [-14.321, 4.799, 15.026], [-22.773, 4.758, 15.021], [-32.474, 7.63, 16.662], [-28.327, 11.785, 16.694], [-24.229, 7.613, 16.651], [-40.356, 7.584, 16.642], [-36.539, 11.742, 16.655], [-45.538, 6.498, 16.588], [-42.681, 10.032, 17.985], [-31.816, 10.729, 20.79], [-28.258, 8.428, 20.983], [-24.778, 5.804, 20.83], [-38.99, 10.106, 20.766], [-35.374, 7.661, 21.065], [-46.38, 9.088, 20.731], [-42.645, 7.0, 21.356], [-31.89, 8.024, 24.669], [-28.288, 11.195, 24.669], [-24.687, 8.817, 24.669], [-39.092, 7.232, 24.669], [-35.491, 10.403, 24.669], [-46.295, 6.439, 24.669], [-42.693, 9.61, 24.669], [-31.89, 10.799, 28.417], [-28.288, 8.421, 28.417], [-24.687, 6.043, 28.417], [-39.092, 10.006, 28.417], [-35.491, 7.628, 28.417], [-46.295, 9.214, 28.417], [-42.694, 6.836, 28.417]]}, "structure_relaxed_by_DFT": {"cell_angstrom": [[0.0, 5.549, 0.0], [-25.209, 0.0, 0.0], [0.0, 0.0, 33.917]], "elements": ["Si", "Si", "Si", "Si", "Si", "Si", "Ni", "Ni", "Ni", "Ni", "Ni", "Ni", "Ni", "Ni", "Ni", "Ni", "Ni", "Ni", "Si", "Si", "Si", "Si", "Si", "Si", "Si", "Si", "Si", "Si", "Si", "Si", "Ni", "Ni", "Ni", "Ni", "Ni", "Ni", "Ni", "Ni", "Ni", "Ni", "Ni", "Ni", "Si", "Si", "Si", "Si", "Si", "Si", "Si", "Si", "Si", "Si", "Si", "Si", "Ni", "Ni", "Ni", "Ni", "Ni", "Ni", "Ni", "Ni", "Ni", "Ni", "Ni", "Ni", "Si", "Si", "Si", "Si", "Si", "Si", "Si", "Si", "Si", "Si", "Si", "Si", "Ni", "Ni", "Ni", "Ni", "Ni", "Ni", "Ni", "Ni", "Ni", "Ni", "Ni", "Ni", "Si", "Si", "Si", "Si", "Si", "Si", "Si", "Si", "Si", "Si", "Si", "Si", "Ni", "Ni", "Ni", "Ni", "Ni", "Ni", "Ni", "Ni", "Ni", "Ni", "Ni", "Ni", "Si", "Si", "Si", "Si", "Si", "Si", "K", "K", "K", "K", "K", "K", "K", "K", "K", "K", "K", "K", "K", "K", "K", "K", "K", "K", "K", "K", "K", "K", "K", "K", "K", "K", "K", "K"], "positions_angstrom": [[-2.655, 2.029, 5.5], [-11.058, 2.029, 5.5], [-19.461, 2.029, 5.5], [-6.857, 0.744, 5.5], [-15.26, 0.744, 5.5], [-23.663, 0.744, 5.5], [-4.656, 1.026, 5.808], [-13.059, 1.026, 5.808], [-21.462, 1.026, 5.808], [-0.455, 1.747, 5.809], [-8.858, 1.747, 5.809], [-17.261, 1.747, 5.809], [-5.926, 4.63, 6.818], [-14.329, 4.63, 6.818], [-22.732, 4.63, 6.818], [-1.725, 3.692, 6.818], [-10.128, 3.692, 6.818], [-18.531, 3.692, 6.818], [-7.805, 3.372, 6.86], [-16.208, 3.372, 6.86], [-24.611, 3.372, 6.86], [-3.604, 4.95, 6.86], [-12.006, 4.95, 6.86], [-20.41, 4.95, 6.86], [-5.48, 2.402, 7.312], [-13.883, 2.402, 7.312], [-22.286, 2.402, 7.312], [-1.278, 0.37, 7.312], [-9.682, 0.37, 7.312], [-18.084, 0.37, 7.312], [-7.364, 1.062, 7.772], [-15.767, 1.062, 7.772], [-24.17, 1.062, 7.772], [-3.162, 1.711, 7.771], [-11.566, 1.711, 7.771], [-19.968, 1.711, 7.771], [-0.192, 4.503, 8.78], [-8.595, 4.503, 8.78], [-16.998, 4.503, 8.78], [-4.393, 3.82, 8.78], [-12.796, 3.82, 8.78], [-21.199, 3.82, 8.78], [-2.095, 3.237, 9.03], [-10.498, 3.237, 9.03], [-18.901, 3.237, 9.03], [-6.296, 5.085, 9.03], [-14.699, 5.085, 9.03], [-23.102, 5.085, 9.03], [-8.058, 2.309, 9.457], [-16.462, 2.309, 9.457], [-24.864, 2.309, 9.457], [-3.857, 0.465, 9.457], [-12.26, 0.465, 9.457], [-20.663, 0.465, 9.457], [-1.559, 1.045, 9.715], [-9.962, 1.045, 9.715], [-18.365, 1.045, 9.715], [-5.76, 1.729, 9.715], [-14.164, 1.729, 9.715], [-22.566, 1.729, 9.715], [-2.846, 4.506, 10.831], [-11.247, 4.504, 10.828], [-19.65, 4.509, 10.834], [-7.047, 3.814, 10.831], [-15.452, 3.813, 10.832], [-23.853, 3.817, 10.832], [-4.714, 3.183, 11.044], [-13.117, 3.181, 11.043], [-21.52, 3.185, 11.041], [-0.512, 5.14, 11.043], [-8.916, 5.137, 11.042], [-17.318, 5.139, 11.042], [-2.275, 2.318, 11.472], [-10.678, 2.316, 11.469], [-19.079, 2.323, 11.466], [-6.476, 0.453, 11.47], [-14.88, 0.453, 11.469], [-23.282, 0.456, 11.474], [-4.185, 1.033, 11.738], [-12.584, 1.027, 11.733], [-20.989, 1.037, 11.737], [0.018, 1.74, 11.739], [-8.385, 1.737, 11.736], [-16.794, 1.733, 11.746], [-5.398, 4.459, 12.717], [-13.802, 4.454, 12.718], [-22.19, 4.469, 12.717], [-1.193, 3.861, 12.716], [-9.597, 3.856, 12.715], [-17.986, 3.859, 12.717], [-7.302, 3.149, 13.214], [-15.699, 3.138, 13.218], [-24.109, 3.154, 13.214], [-3.102, 5.168, 13.215], [-11.503, 5.159, 13.211], [-19.895, 5.173, 13.215], [-4.983, 2.18, 13.646], [-13.374, 2.176, 13.627], [-21.786, 2.21, 13.627], [-0.779, 0.592, 13.643], [-9.18, 0.583, 13.64], [-17.581, 0.585, 13.682], [-6.844, 0.902, 13.677], [-15.243, 0.895, 13.674], [-23.638, 0.903, 13.684], [-2.642, 1.87, 13.679], [-11.042, 1.857, 13.675], [-19.437, 1.869, 13.666], [-8.143, 4.531, 14.731], [-16.522, 4.522, 14.74], [-24.961, 4.536, 14.73], [-3.95, 3.786, 14.731], [-12.334, 3.771, 14.73], [-20.742, 3.797, 14.74], [-1.755, 3.573, 14.985], [-10.129, 3.526, 14.982], [-18.537, 3.552, 14.971], [-5.945, 4.766, 14.989], [-14.32, 4.772, 14.989], [-22.769, 4.718, 14.985], [-32.464, 7.597, 16.628], [-28.339, 11.838, 16.626], [-24.254, 7.568, 16.618], [-40.346, 7.572, 16.595], [-36.518, 11.764, 16.64], [-45.546, 6.537, 16.56], [-42.648, 10.115, 17.91], [-31.847, 10.732, 20.728], [-28.27, 8.42, 20.858], [-24.748, 5.822, 20.863], [-38.979, 10.083, 20.752], [-35.39, 7.721, 20.998], [-46.339, 9.13, 20.708], [-42.639, 6.988, 21.361], [-31.887, 8.025, 24.688], [-28.286, 11.196, 24.688], [-24.685, 8.818, 24.688], [-39.09, 7.233, 24.688], [-35.489, 10.404, 24.688], [-46.292, 6.44, 24.688], [-42.691, 9.611, 24.688], [-31.887, 10.8, 28.437], [-28.286, 8.422, 28.437], [-24.685, 6.044, 28.437], [-39.09, 10.007, 28.437], [-35.489, 7.629, 28.437], [-46.292, 9.214, 28.437], [-42.691, 6.836, 28.437]]}, "work_of_adhesion_is_capped": "The calculated work to part is larger than the metal's own work of cohesion, so the work of adhesion is the latter. The work to part is the interface's, and a margin of under about 0.1 J/m² doesn't settle which would break first.", "notes_on_the_results": {"warnings": ["The first layer's atoms have moved sideways against one another by 1.0 Å in rms, so that layer has turned or rearranged under the rest of the film, and the results are for that structure. In PET-MAD this placing takes 1.26 J/m² to part, against a median of 1.26 for all 16."]}, "run_times": ["search of a film's placings with PET-MAD (148 atoms): 204 s on 16 vCPUs (AMD EPYC).", "r²SCAN+rVV10 relaxation of a slab, 5 runs (28 to 148 atoms): 33 to 606 s each on 16 vCPUs (Intel Xeon)."]}